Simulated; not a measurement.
{"step": "CH3CH(CH2)NCHCNC(CH2)CH2* → CH3CH(CH2)NCHCNCCH2* + CH2*", "face": "δ-Ni₂Si(100)", "about": "Part of a network of reactions for the thermal atomic layer deposition of Ni2Si on itself. The slab was cut from the crystal at rev-vdW-DF2's lattice (a = 5.016, b = 3.715, c = 7.040 Å), and is 6.9 Å thick, with its lowest 44% of atoms held and Ni outermost. In rev-vdW-DF2 it had the lowest surface energy, by only 1 to 3%, of 57 endings of 9 low-index faces that aren't polar, each in its smallest cell, at chemical potentials midway between those of the film's equilibria with its two neighbouring solids. In rev-vdW-DF2's tests of this slab with Cl, CO and an adatom, a finer k-mesh than the energies' moved an energy of adsorption by up to 0.007 eV (0.5%), a wider cell (where the site was the same) by 0.009 eV (0.7%), and more held layers by 0.07 eV (5.0%), where the percentages are of those energies' mean size. The film is taken to be this form of the crystal, though it may grow in another, or be amorphous.", "method": "Plane-wave PAW DFT in our DFT code. rev-vdW-DF2 made the structures and vibrations, from starts that learned potentials proposed, and r²SCAN+rVV10, optB88-vdW and RPBE are single points on those structures. optB88-vdW is close kin to rev-vdW-DF2, so their agreement shows little, and RPBE has no dispersion, so it binds large fragments too weakly. A star marks what is adsorbed. Each fragment is alone in its cell on a clean face, where a film that grows is crowded and rough. Energies are electronic, with no zero-point energy unless they say so. The slab is Ni72Si36, with its lowest 48 atoms held, in a cell of 1.57 nm² by 25 Å, with a dipole correction. Its k-mesh is 2×2 shifted for structures and 2×2 shifted for energies, which are extrapolated from a Gaussian smearing of 0.2 eV. Each energy had a search for lower electronic states. rev-vdW-DF2's also tested for a magnet, and the other methods have spin only where it found one. Wavenumbers are with the slab held still, so by the reduced mass the stretch of a bond to one of its atoms is too low, by up to about half where that atom is much the lighter. Reactants and products are each at their lowest found, and apart, from runs that aren't among those timed here. Atoms count as bonded within 1.22 times the sum of their covalent radii plus 0.1 Å, and hollows of different stacking aren't told apart.", "search": "The learned potential PET-MAD began 18 scans and 40 guesses with the bonds half made, and refined the lowest, which it also tried at 24 other places. Another learned potential climbed from 32 copies of the lowest tops. DFT tried 3 of the lowest paths, and a lower one may exist. Moves between sites and conformers are taken to be faster than the step. One calculator jumped between all these structures, which is the likely cause of any warning on its trajectory's energy.", "known_errors": ["Against 15 barriers of small molecules on Ru, Rh, Ir and NiAl, derived from measurements (three are those of functionals that match molecular beams, one of them RPBE), the mean absolute error was 0.41 eV (46% of the mean size) in rev-vdW-DF2, 0.50 (55%) in r²SCAN+rVV10, 0.35 (39%) in optB88-vdW and 0.16 (18%) in RPBE. On average rev-vdW-DF2 put the 7 from the gas 0.56 eV (77%) too low, the 5 splittings on the surface 0.29 eV (31%) too low and the 3 recombinations 0.28 eV (22%) too high. In rev-vdW-DF2, 29 differences between them of over 0.2 eV (0.87 on average) were 58% off, and 86% had the right sign. So rev-vdW-DF2 missed our pass mark (0.2 eV and 25%, with differences under 50% off and 85% right in sign). RPBE met it. Trends between faces are barely tested. No measured case had a halogen, a precursor or a large ligand, or was on Mo or a silicide.", "A random 162 steps were searched again on PET-MAD alone, about three times as hard and from another seed. In rev-vdW-DF2 its top was over 0.1 eV lower (about 14% of a typical barrier) in 24, and that much higher in 11. Only 10 of the lower ones were converged saddles that lead to the products, and those were at most 0.5 eV lower.", "As a test of the program alone, VASP made r²SCAN+rVV10 single points on the same structures for 1099 steps of smaller fragments without spin. Its barriers differed from our DFT code's by a mean 0.004 eV (0.6% of their mean size), and by at most 0.03."], "outcome": "The top is a saddle that was converged on DFT's forces, with a negative curvature along its mode. DFT relaxations from its two sides gave the structures before and after it. Those could stop at 0.05 eV/Å, so either may be a shelf and no true minimum.", "top_above_the_reactants_eV": {"rev-vdW-DF2": 1.32, "r²SCAN+rVV10": 1.22, "optB88-vdW": 1.36, "RPBE": 1.32, "range": "0.14 eV, 11% of their mean size (0.14 eV without RPBE)"}, "reaction_energy_eV": {"rev-vdW-DF2": 0.95, "r²SCAN+rVV10": 0.97, "optB88-vdW": 0.92, "RPBE": 0.71, "range": "0.26 eV, 29% of their mean size (0.05 eV without RPBE)", "signs": "agree"}, "rates": {"about": "By transition-state theory, at kT/h over the highest in free energy of the top and the two sides, with no tunnelling, diffusion or count of equivalent paths. Where two fragments meet, a constant is per site, and is to be multiplied by both coverages. The adsorbate's atoms vibrate harmonically on a rigid slab, with imaginary modes and those under 50 cm⁻¹ raised to that, which understates the entropy of what is loosely bound.", "°C": [200, 300, 400], "forward": {"rev-vdW-DF2_zero_point_change_to_the_top_eV": -0.07, "rev-vdW-DF2_prefactor_over_the_top_at_300_°C_per_s": "2.2e+12", "log10_rate_constant_per_s": {"rev-vdW-DF2": [-1.0, 1.4, 3.0], "r²SCAN+rVV10": [0.0, 2.2, 3.7], "optB88-vdW": [-1.5, 0.9, 2.7], "RPBE": [-1.0, 1.4, 3.0], "range": [1.5, 1.3, 1.0], "range_without_RPBE": [1.5, 1.3, 1.0]}}, "backward": {"rev-vdW-DF2_zero_point_change_to_the_top_eV": 0.03, "rev-vdW-DF2_prefactor_over_the_top_at_300_°C_per_s": "1.0e+12", "log10_rate_constant_per_s": {"rev-vdW-DF2": [7.9, 8.5, 9.0], "r²SCAN+rVV10": [9.0, 9.5, 9.9], "optB88-vdW": [7.0, 7.8, 8.4], "RPBE": [5.3, 6.5, 7.3], "range": [3.7, 3.0, 2.6], "range_without_RPBE": [2.0, 1.7, 1.5]}}}, "in_rev-vdW-DF2": {"apart": {"CH3CH(CH2)NCHCNC(CH2)CH2*": "C to 1 Ni (×5); N to 1 Ni; N to 1 Si", "CH2*": "C to 1 Ni and 1 Si", "CH3CH(CH2)NCHCNCCH2*": "C to 1 Ni (×3); C to 2 Ni; N to 1 Ni"}, "along_the_path": {"before": {"eV_against_the_top_on_the_structures_mesh": -0.99, "parting_C4–C5_Å": 1.43, "bonded": "C to 2 Ni; C to 1 Ni; N to 1 Ni (×2); C to 1 Ni and 1 Si; C to 1 Si"}, "top": {"eV_against_the_top_on_the_structures_mesh": 0.0, "parting_C4–C5_Å": 2.13, "bonded": "C to 2 Ni (×2); C to 1 Ni and 1 Si (×2); N to 1 Ni (×2); C to 1 Si"}, "after": {"eV_against_the_top_on_the_structures_mesh": -0.07, "parting_C4–C5_Å": 2.55, "bonded": "C to 2 Ni (×2); C to 1 Ni and 1 Si (×2); N to 1 Ni (×2); C to 1 Si"}}, "at_the_top": {"bonds_to_the_slab_Å": {"C1–Ni(s)": [2.18, 2.29], "C4–Ni(s)": [1.96, 2.23], "C5–Si(s)": [1.91], "C5–Ni(s)": [2.0], "N8–Ni(s)": [2.05], "C9–Si(s)": [1.96], "C9–Ni(s)": [2.03], "N12–Ni(s)": [1.91], "C15–Si(s)": [1.96]}, "own_bonds_Å": {"C1–C4": 1.5, "C4–N8": 1.36, "N8–C9": 1.38, "C9–C10": 1.45, "C10–N12": 1.3, "N12–C13": 1.47, "C13–C15": 1.54, "C13–C18": 1.52}, "bader_charge_e": -2.52, "bader_charges_e": {"C1": -0.27, "C4": 0.23, "C5": -0.78, "N8": -1.04, "C9": -0.22, "C10": 0.6, "N12": -1.1, "C13": 0.34, "C15": -0.58, "C18": 0.02}, "work_function_eV": {"clean": 4.96, "with_it": 4.34}, "d_band_centre_of_the_bonded_atoms_when_clean_eV": -1.46, "largest_move_of_a_slab_atom_Å": 0.59, "wavenumbers_cm-1": "228i 83 137 143 172 198 244 268 276 286 303 319 344 379 399 433 433 470 509 516 558 568 602 646 684 722 833 856 882 899 907 928 956 978 1027 1033 1074 1124 1133 1156 1210 1223 1271 1301 1312 1329 1342 1359 1374 1440 1448 1540 2821 2893 2919 2929 2944 2979 2985 3012 3021 3025 3065", "structure_Å": "C1 0.00 0.00 1.21; H2 -0.13 -0.79 1.98; H3 0.88 0.62 1.49; C4 -1.24 0.81 1.02; C5 -0.78 2.89 1.00; H6 -1.56 3.25 1.68; H7 0.14 2.62 1.52; N8 -2.33 0.58 1.82; C9 -3.52 1.12 1.40; C10 -4.70 0.87 2.20; H11 -4.58 0.34 3.16; N12 -5.86 1.23 1.76; C13 -7.11 0.73 2.36; H14 -7.85 1.55 2.25; C15 -7.56 -0.45 1.46; H16 -8.60 -0.73 1.69; H17 -6.92 -1.32 1.67; C18 -7.03 0.34 3.83; H19 -6.40 -0.55 3.98; H20 -8.03 0.10 4.20; H21 -6.63 1.16 4.44; Ni(s) 1.42 0.06 -0.44; Ni(s) 0.07 -1.97 0.05; Ni(s) -1.50 1.90 -0.59; Ni(s) -2.93 -0.28 0.06; Si(s) -0.38 3.99 -0.51; Si(s) -3.80 1.96 -0.35; Ni(s) -6.09 1.94 0.00; Si(s) -7.35 -0.03 -0.44"}}, "notes": ["Whatever has over nine atoms other than H is in a wider cell than the rest. Each energy is taken against its own cell's clean slab."], "run_times": ["a search for a fragment's poses with the learned potential PET-MAD (129 atoms): 1,239 s on 16 vCPUs (AMD EPYC).", "a search for a step's saddles with the learned potential PET-MAD (129 atoms): 644 s on 16 vCPUs (AMD EPYC).", "rev-vdW-DF2 search for a saddle and its ends in our DFT code, with the learned potential PET-MAD choosing the steps, 2 runs (129 atoms): 800 to 1,247 s each on 16 vCPUs (AMD EPYC, Intel Xeon).", "rev-vdW-DF2 relaxation of a slab in our DFT code (108 atoms): 70 s on 16 vCPUs (AMD EPYC).", "rev-vdW-DF2 single point on a slab in our DFT code, with a search for lower electronic states, 3 runs (108 to 129 atoms): 65 to 739 s each on 16 vCPUs (AMD EPYC).", "r²SCAN+rVV10 single point on a slab in our DFT code, with a search for lower electronic states, 2 runs (108 to 129 atoms): 272 s each on 16 vCPUs (AMD EPYC).", "optB88-vdW single point on a slab in our DFT code, with a search for lower electronic states, 2 runs (108 to 129 atoms): 59 to 76 s each on 16 vCPUs (AMD EPYC).", "RPBE single point on a slab in our DFT code, with a search for lower electronic states, 2 runs (108 to 129 atoms): 65 to 70 s each on 16 vCPUs (AMD EPYC, Intel Xeon).", "searches for saddles and their ends with a learned potential, and not DFT (129 atoms): 21 s on one shared H100.", "rev-vdW-DF2 force constants of an adsorbate by finite differences in our DFT code, 4 runs (129 atoms): 1,253 to 3,771 s each on 16 vCPUs (AMD EPYC, Intel Xeon)."]}